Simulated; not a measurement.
{"formula": "LiNO3·3H2O", "space_group": "Cmcm", "property": "dielectric response", "method": {"name": "r²SCAN perturbation theory for the field, and r²SCAN+rVV10 finite displacements for the vibrations, at 0 K", "program": "dft", "known_error": "In our tests against measurements, in r²SCAN, electronic permittivities of main-group and closed-shell compounds were typically 4% too high (65 crystals), but no tested crystal was molecular or hydrogen-bonded."}, "notes": ["Harmonic stretches of bonds to H lie several per cent above the real ones.", "The indices and the reflectance, at normal incidence, hold well below the gap and above the vibrations, and the polarisability is by Clausius and Mossotti's relation. A single permittivity is a mean over directions, and the single index and the reflectance follow from the mean electronic permittivity. The principal indices are listed lowest first, and the birefringence is their spread.", "Tensors have x along a and y in the plane of a and b, and a Born tensor is that of the atom at its site's listed position, with a row for each direction of the field. An element's sites are numbered in the structure's order.", "The listed frequencies are harmonic, at Γ and transverse, with each degenerate set given once, and a negative one is imaginary. Stability away from Γ wasn't calculated.", "The remaining notes are on the crystal's structure and ground state.", "The gap in r²SCAN+rVV10 is typically 20 to 30% too narrow, by our tests."], "structure": {"cell": {"a": 6.492, "b": 12.566, "c": 5.933}, "sites": [["Li", "4a", 0, 0, 0], ["N", "4c", 0, 0.2161, 0.25], ["H", "8f", 0, 0.3056, 0.6195], ["H", "8g", 0.186, 0.5408, 0.25], ["H", "8g", 0.2041, 0.4171, 0.25], ["O", "4c", 0, 0.3168, 0.25], ["O", "4c", 0, 0.6476, 0.25], ["O", "8f", 0, 0.1684, 0.066], ["O", "8g", 0.2152, 0.982, 0.25]], "relaxed_in": "r²SCAN+rVV10", "starting_structure": "a measured one from the Crystallography Open Database"}, "values": {"static_permittivity": null, "electronic_permittivity": 2.19, "ionic_permittivity": null, "refractive_index": 1.48, "principal_refractive_indices": [1.387, 1.503, 1.544], "birefringence": 0.157, "reflectance_below_the_gap": 0.037, "electronic_polarisability_Å3_per_formula_unit": 8.2, "static_permittivity_tensor": null, "electronic_permittivity_tensor": [[1.92, 0, 0], [0, 2.39, 0], [0, 0, 2.26]], "born_charges_e": [{"site": "Li", "mean": 1.13, "tensor": [[1.1, 0, 0], [0, 1.21, 0.03], [0, 0.26, 1.1]]}, {"site": "N", "mean": 1.89, "tensor": [[0.13, 0, 0], [0, 2.75, 0], [0, 0, 2.78]]}, {"site": "H1", "mean": 0.48, "tensor": [[0.34, 0, 0], [0, 0.36, 0.26], [0, 0.29, 0.75]]}, {"site": "H2", "mean": 0.56, "tensor": [[0.52, -0.31, 0], [-0.3, 0.82, 0], [0, 0, 0.33]]}, {"site": "H3", "mean": 0.55, "tensor": [[0.43, 0.2, 0], [0.27, 0.76, 0], [0, 0, 0.44]]}, {"site": "O1", "mean": -1.15, "tensor": [[-0.48, 0, 0], [0, -2.15, 0], [0, 0, -0.83]]}, {"site": "O2", "mean": -0.99, "tensor": [[-0.95, 0, 0], [0, -0.98, 0], [0, 0, -1.03]]}, {"site": "O3", "mean": -1.01, "tensor": [[-0.33, 0, 0], [0, -1.11, -0.46], [0, -0.4, -1.59]]}, {"site": "O4", "mean": -1.02, "tensor": [[-0.87, -0.06, 0], [-0.03, -1.24, 0], [0, 0, -0.94]]}], "infrared_active_frequencies_cm-1": [-156, 101, 110, 150, 171, 202, 207, 225, 250, 259, 292, 297, 324, 369, 480, 482, 540, 549, 655, 687, 731, 733, 786, 823, 1086, 1344, 1432, 1619, 1640, 1699, 3455, 3483, 3631, 3649, 3652, 3671], "permittivity_that_each_adds": null, "other_optical_frequencies_cm-1": [-147, 55, 62, 104, 112, 113, 113, 140, 146, 152, 208, 227, 228, 261, 268, 273, 307, 329, 363, 500, 526, 556, 556, 559, 569, 632, 684, 731, 731, 808, 828, 832, 858, 1085, 1326, 1449, 1605, 1634, 1715, 3444, 3489, 3617, 3646, 3650, 3676], "highest_polar_longitudinal_frequency_cm-1": 3719}, "measured": ["Measured: refractive index 1.523 (single crystal, at 589 nm, greatest principal value).", "Measured: refractive index 1.365 (single crystal, at 589 nm, least principal value)."], "ground_state": {"method": "r²SCAN+rVV10", "program": "dft", "energy_above_hull_meV_per_atom": 1, "magnetic_order": "none"}, "notes_on_the_results": {"notes": ["The static permittivity is too unsure to count as a result. A vibration at Γ is imaginary, at 156i cm⁻¹, so in r²SCAN+rVV10 the crystal would distort, unless zero-point motion or heat holds it. The ions' response holds only at a minimum. Moving the atoms along the vibration at 156i cm⁻¹ would lower the space group to Cmc2_1. From the electrons and the real vibrations alone, the static permittivity would be 3.41 along a, 4.42 along b and 5.03 along c, with a mean of 4.29. That leaves out a polar vibration that came out imaginary or at zero, so a real crystal's value may be far higher for a field along that vibration's dipole.", "The lowest optical vibration's kinetic energy is 63% O and 33% H, and the highest one's 94% H.", "By site, the lowest vibration's kinetic energy is 32% O3, 30% H1 and 29% O1.", "The structure's symmetry forbids piezoelectricity.", "The remaining notes are on the crystal's structure and ground state.", "Its volume ends 7% smaller than in the measured structure from which it began. The calculation leaves out thermal and zero-point expansion."]}, "run_times": {"this_property": ["r²SCAN+rVV10 finite-difference Γ-point phonons with their ground state (28 atoms, 48 k-points): 77 s on 16 vCPUs (AMD EPYC).", "r²SCAN DFPT permittivity and Born charges with their ground state (28 atoms, 48 k-points, further k-points of its own for the field's response): 7 s on 16 vCPUs (AMD EPYC).", "Together these used 22 vCPU-minutes."]}}